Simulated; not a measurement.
{"series": "The resistance of grain boundaries in Os (hcp): symmetric tilt about [1-100]", "what_changes": "the tilt angle, which is 0° on (0001). A member keeps its usual name, which may be another description of the same boundary.", "about": "These values are gathered from the members' own records, and the series may have further members that aren't given here. A pair of members is compared in the methods that have both. The methods disagree on it if two put it in opposite orders, each by more than any stated margin, and it's otherwise too close to tell if one is within that margin. Signs are counted likewise. A percentage is null where the mean size is within the margin. Agreement between methods doesn't show that they're right.", "quantities": [{"quantity": "the specific resistance at 300 K, in fΩ m²", "methods_and_checks": ["Landauer transmission from plane-wave DFT, in r²SCAN, PBEsol, LAK (the meta-GGA of Lebeda, Aschebrock and Kümmel) and PBEsol+SOC (with spin–orbit coupling), across one flat, ordered boundary that r²SCAN relaxed from potentials' proposals. The resistance leaves out the perfect crystals' ballistic one. This method missed its lab check. As a share of what measured polycrystals show for each boundary crossed, which is itself uncertain by up to twofold, the median resistance of clean coincidence boundaries was about 90% in Al, 20% in Cu and 20% in Ni. Against less certain measurements it was about 50% in Au and 80% in Mo. Aluminium's coherent twin resisted 9 times as much as in its one measurement, in each of two programs. Earlier studies by this method missed too, as real boundaries in bulk metals resisted more than the calculated ones."], "members": [{"member": "(11-26)[1-100] symmetric tilt boundary, at 56°", "note": "In the transmission's longer slab r²SCAN leaves a force of 0.25 eV/Å on a relaxed atom.", "r²SCAN": 0.768, "PBEsol": 0.759, "LAK": 0.804, "PBEsol+SOC": 0.823}, {"member": "(11-25)[1-100] symmetric tilt boundary, at 65°", "note": "In the transmission's longer slab r²SCAN leaves a force of 0.23 eV/Å on a relaxed atom.", "r²SCAN": 0.883, "PBEsol": 0.869, "LAK": 0.934, "PBEsol+SOC": 0.909}, {"member": "(11-24)[1-100] symmetric tilt boundary, at 77°", "note": "In the transmission's longer slab r²SCAN leaves a force of 0.24 eV/Å on a relaxed atom.", "r²SCAN": 1.19, "PBEsol": 1.15, "LAK": 1.3, "PBEsol+SOC": 1.2}, {"member": "(11-23)[1-100] symmetric tilt boundary, at 93°", "note": "In the transmission's longer slab r²SCAN leaves a force of 0.15 eV/Å on a relaxed atom.", "r²SCAN": 0.78, "PBEsol": 0.768, "LAK": 0.804, "PBEsol+SOC": 0.793}, {"member": "(11-22)[1-100] symmetric tilt boundary, at 115°", "r²SCAN": 0.542, "PBEsol": 0.534, "LAK": 0.569, "PBEsol+SOC": 0.547}, {"member": "(22-43)[1-100] symmetric tilt boundary, at 129°", "r²SCAN": 0.835, "PBEsol": 0.821, "LAK": 0.892, "PBEsol+SOC": 0.877}, {"member": "(11-21)[1-100] symmetric tilt boundary, at 145°", "r²SCAN": 0.559, "PBEsol": 0.552, "LAK": 0.587, "PBEsol+SOC": 0.586}, {"member": "(22-41)[1-100] symmetric tilt boundary, at 162°", "r²SCAN": 0.735, "PBEsol": 0.718, "LAK": 0.807, "PBEsol+SOC": 0.768}], "agreement": {"margin": 0.02, "all methods": {"on_each_member's_sign": {"agree": 8, "disagree": 0}, "on_each_pair's_order": {"agree": 24, "disagree": 0, "too_close_to_tell": 4}}, "PBEsol against r²SCAN": {"on_each_member's_sign": {"agree": 8, "disagree": 0}, "on_each_pair's_order": {"agree": 26, "disagree": 0, "too_close_to_tell": 2}, "mean_difference": -0.0151, "mean_absolute_difference_as_percent_of_the_mean_size": 1.9, "mean_absolute_difference_in_changes_between_members_as_percent_of_their_mean_size": 4.5}, "LAK against r²SCAN": {"on_each_member's_sign": {"agree": 8, "disagree": 0}, "on_each_pair's_order": {"agree": 24, "disagree": 0, "too_close_to_tell": 4}, "mean_difference": 0.0506, "mean_absolute_difference_as_percent_of_the_mean_size": 6.4, "mean_absolute_difference_in_changes_between_members_as_percent_of_their_mean_size": 14.4}, "PBEsol+SOC against r²SCAN": {"on_each_member's_sign": {"agree": 8, "disagree": 0}, "on_each_pair's_order": {"agree": 26, "disagree": 0, "too_close_to_tell": 2}, "mean_difference": 0.0264, "mean_absolute_difference_as_percent_of_the_mean_size": 3.4, "mean_absolute_difference_in_changes_between_members_as_percent_of_their_mean_size": 8.8}}}]}